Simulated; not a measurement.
{"formula": "C11H5AuCl2F5N", "space_group": "P-1", "property": "band gap", "method": {"name": "HSE06, without phonons or spin–orbit coupling, but for the values that name the coupling", "program": "dft", "known_error": ""}, "notes": ["The change that spin–orbit coupling makes to the gap is from HSE06 made self-consistent with it.", "Coordinates of k are in the reciprocal axes of the conventional cell."], "structure": {"cell": {"a": 7.505, "b": 7.643, "c": 12.829, "alpha": 82.63, "beta": 75.56, "gamma": 63.09}, "sites": [["N", "2i", 0.1756, 0.2272, 0.1379], ["H", "2i", 0.0053, 0.0833, 0.1257], ["H", "2i", 0.0091, 0.191, 0.4453], ["H", "2i", 0.1112, 0.9435, 0.677], ["H", "2i", 0.2411, 0.3489, 0.3622], ["H", "2i", 0.3382, 0.37, 0.1625], ["Au", "2i", 0.2637, 0.2515, 0.9679], ["C", "2i", 0.0114, 0.8732, 0.7085], ["C", "2i", 0.052, 0.1413, 0.1811], ["C", "2i", 0.0564, 0.2007, 0.3587], ["C", "2i", 0.1852, 0.2884, 0.3131], ["C", "2i", 0.2356, 0.2634, 0.7391], ["C", "2i", 0.2413, 0.3002, 0.2021], ["C", "2i", 0.2973, 0.2707, 0.6279], ["C", "2i", 0.3485, 0.273, 0.807], ["C", "2i", 0.4098, 0.6989, 0.3518], ["C", "2i", 0.4761, 0.2888, 0.5821], ["C", "2i", 0.4739, 0.7073, 0.2408], ["Cl", "2i", 0.238, 0.5577, 0.9834], ["Cl", "2i", 0.2944, 0.9444, 0.948], ["F", "2i", 0.0614, 0.2467, 0.7783], ["F", "2i", 0.1853, 0.2606, 0.5644], ["F", "2i", 0.2377, 0.6798, 0.3954], ["F", "2i", 0.3559, 0.6974, 0.1816], ["F", "2i", 0.4621, 0.7053, 0.5249]], "relaxed_in": "r²SCAN+rVV10", "starting_structure": "a measured one from the Crystallography Open Database"}, "values": {"band_gap_eV": 3.47, "gap_type": "direct", "valence_top_at": "zone-boundary point k = (0, 0, 0.5)", "conduction_bottom_at": "zone-boundary point k = (0, 0, 0.5)", "least_direct_gap_eV": 3.47, "band_gap_with_spin_orbit_eV": 3.47, "least_direct_gap_with_spin_orbit_eV": 3.47}, "ground_state": {"method": "r²SCAN+rVV10", "program": "dft", "energy_above_hull_meV_per_atom": 318, "band_gap_eV": 2.44, "band_gap_with_spin_orbit_eV": 2.42, "magnetic_order": "none"}, "notes_on_the_results": {"notes": ["The valence bands are as high at Γ, to within 0.01 eV."]}, "run_times": {"this_property": ["HSE06 single point with band energies, 2 runs (50 atoms): 54 s (18 k-points, bands at 7 k-points) and 60 s (12 k-points, bands at 1 k-point) on 32 vCPUs (Intel Xeon).", "HSE06+SOC single point with band energies (50 atoms, 12 k-points, bands at 1 k-point): 3.1 min on 32 vCPUs (Intel Xeon).", "Together these used 2.7 vCPU-hours."]}}